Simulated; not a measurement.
{"formula": "LiMnO(AsO4)", "space_group": "P-1", "property": "band gap and magnetic moments under pressure", "method": {"name": "r²SCAN+U (U = 1.7 eV on Mn), from cells of slightly less and more volume with the shape and atoms relaxed, at 0 K", "program": "dft", "known_error": "In our tests of r²SCAN on nine mostly stiff crystals without moments, the gap's dE/d ln V was on average 1.0 eV from the measured one and its dE/dP 7 meV per GPa, though a soft crystal's error per GPa can be many times that, and those tests say nothing of a magnet's slopes."}, "notes": ["The remaining notes are on the crystal's structure and ground state.", "In our tests on oxides, the gap in r²SCAN with a U missed measured ones by 0.5 eV on average, and was about as often too wide as too narrow.", "r²SCAN+U can choose the wrong magnetic order, or give one to a crystal that really has none."], "structure": {"cell": {"a": 5.147, "b": 5.362, "c": 6.858, "alpha": 105.13, "beta": 102.8, "gamma": 106.8}, "sites": [["Li", "2i", 0.3355, 0.7257, 0.2915], ["Mn", "1a", 0, 0, 0], ["Mn", "1b", 0, 0, 0.5], ["As", "2i", 0.3095, 0.6741, 0.7584], ["O", "2i", 0.0319, 0.6512, 0.8552], ["O", "2i", 0.0962, 0.9435, 0.2541], ["O", "2i", 0.2946, 0.8593, 0.5908], ["O", "2i", 0.3008, 0.3617, 0.6143], ["O", "2i", 0.3867, 0.2022, 0.0329]], "relaxed_in": "r²SCAN+U (U = 1.7 eV on Mn)", "starting_structure": "a calculated one from the Materials Project"}, "values": {"gap_slope_with_pressure_meV_per_GPa": 41.6, "gap_slope_with_log_volume_eV": -3.8, "least_direct_gap_slope_with_log_volume_eV": -3.33, "log_moment_slope_with_log_volume": 0.24, "hydrostatic_bulk_modulus_GPa": 91.2}, "ground_state": {"method": "r²SCAN+U", "program": "dft", "energy_above_hull_meV_per_atom": 30, "band_gap_eV": 1.57, "magnetic_order": "antiferromagnetic"}, "notes_on_the_results": {"notes": ["With 2% less and more volume (steps of 0.02 in ln V), and the shape and atoms relaxed, in the same magnetic order, the pressure changes by +1.91 and −1.74 GPa, which is a bulk modulus of 91.2 GPa. Each 1% of volume changes a by 0.40%, b by 0.24% and c by 0.31%, and the angles too.", "The r²SCAN+U gap changes by +76 meV when squeezed and by −76 meV when stretched, so dE/d ln V is −3.80 eV and dE/dP is 41.6 meV per GPa.", "The least direct gap changes by +68 meV when squeezed and by −66 meV when stretched, so its dE/d ln V is −3.33 eV and its dE/dP is 36.6 meV per GPa.", "The integral of the spin density's size, which is 0.40 μB per atom, changes by −0.46% when squeezed and by +0.50% when stretched, so d ln m/d ln V is 0.24."]}, "run_times": {"this_property": ["r²SCAN+U relaxation in a fixed cell, 9 runs (32 atoms, 120 k-points, spin-polarised): from 53 s (2 steps) to 2.3 min (6 steps) on 16 vCPUs (AMD EPYC), summing to 13 min.", "r²SCAN+U single point with band energies, 3 runs (32 atoms, 120 k-points, bands at 38 k-points, spin-polarised): 33 to 39 s each on 16 vCPUs (AMD EPYC), summing to 1.8 min.", "Together these used 3.8 vCPU-hours."]}}